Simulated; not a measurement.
{"formula": "Sr2CdPtO6", "space_group": "P2_1/c", "property": "Bader charges", "method": {"name": "r²SCAN, with Bader's analysis of the density", "program": "our DFT code", "known_error": "In our tests on over 100 crystals, our DFT code's and VASP's mean charges of an element differed by 0.01 e in the median, and by about 0.3 e at most, in perchlorates, where our DFT code's match a calculation with all the electrons."}, "notes": ["A Bader charge is not an oxidation state: in a salt it's usually smaller, and in an alloy it also counts how the atoms share the space.", "Our own script averages the atoms' charges, and gives any maximum of the density on a bond between two like atoms of a non-metal or metalloid to those atoms.", "Electrons between the atoms, as in an electride, count as an atom's unless the density has a maximum there.", "The values leave out spin–orbit coupling.", "The remaining notes are on the crystal's structure and ground state.", "Without a U, r²SCAN can turn an insulating oxide or halide with moments into a metal.", "The magnetic orders were compared without spin–orbit coupling, which is strong on Pt, and can change which is lowest.", "r²SCAN can give a metal moments that are too large, or that the real one lacks, and can choose the wrong order."], "caution": "The crystal's structure or ground state is in some doubt; see the notes after the results.", "values": {"mean_charges_e": {"Sr": 1.63, "Cd": 1.35, "Pt": 1.95, "O": -1.09}, "mean_basin_volumes_Å3": {"Sr": 16.2, "Cd": 13.4, "Pt": 11.2, "O": 13.2}}, "structure": {"cell": {"a": 5.719, "b": 5.865, "c": 9.91, "beta": 124.96}, "sites": [["Sr", "4e", 0.2604, 0.0492, 0.7498], ["Cd", "2a", 0, 0, 0], ["Pt", "2d", 0.5, 0, 0.5], ["O", "4e", 0.1825, 0.0275, 0.2676], ["O", "4e", 0.2648, 0.6872, 0.0407], ["O", "4e", 0.3644, 0.225, 0.0486]], "relaxed_in": "r²SCAN", "starting_structure": "a calculated one from the Alexandria database"}, "ground_state": {"method": "r²SCAN", "program": "our DFT code", "energy_above_hull_meV_per_atom": 56, "magnetic_order": "ferromagnetic"}, "notes_on_the_results": {"notes": ["The remaining notes are on the crystal's structure and ground state.", "Spin–orbit coupling takes the ground state's density of states at the Fermi level from 0.47 to 0.22 per eV per atom.", "By the formula's charges, its Pt has four 5d electrons, and in an octahedron spin–orbit coupling usually leaves such an ion with no moment (J = 0). So the real crystal may well have no moments on Pt, and no order of them. In our tests K₂OsBr₆ and Ba₂YIrO₆ kept their moments even with the coupling, though both are really non-magnetic (Warzanowski et al., doi:10.1103/PhysRevB.108.125120, 2023; and Hammerath et al., arXiv:1707.06027, 2017)."]}, "run_times": {"this_property": ["Our DFT code, r²SCAN single point with Bader charges (20 atoms, 480 k-points, spin-polarised): 3.8 min on 16 vCPUs (Intel Xeon)."]}}